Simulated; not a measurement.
{"formula": "Ce4C4Br3", "space_group": "P-1", "property": "relaxed structure and formation energy", "method": {"name": "r²SCAN", "program": "dft", "known_error": "On compounds other than oxides and halides in our tests, it missed measured formation enthalpies by 0.06 eV per atom and volumes by 1.6% on average. Its competing phases and elements may have used any of our builds. Put on one zero, their energies agreed within 0.13 meV per atom in nine of ten, but about one magnetic run in fifty ended in another state."}, "notes": ["A learned potential took the relaxation's first steps, and DFT finished it. No distortion of lower symmetry was looked for, except any that an order of spins or orbitals brings, so the crystal may be unstable against one.", "The hull is built from a list of measured and predicted phases of these elements, in the same method. Most of those were relaxed by a learned potential and then loosely by DFT, which in a few left the potential's cell as it was.", "The states at the Fermi level are averaged over about 0.1 eV.", "A label such as Ce1 counts that element's sites, in the structure's order.", "Our list of phases has no other structure of this formula, so none was compared.", "r²SCAN leaves the 4f electron of trivalent Ce at the Fermi level, which can make an insulator a metal. A partly filled 4f shell has several states in r²SCAN, and a calculation can end in one that is up to 0.1 eV per atom above the lowest.", "r²SCAN can give a metal moments that are too large, or that the real one lacks, and can choose the wrong order.", "The moment on Ce is the spin alone, without the orbital moment, which opposes the spin and is usually larger."], "values": {"formation_energy_eV_per_atom": -1.156, "energy_above_hull_meV_per_atom": 12, "cohesive_energy_eV_per_atom": 5.73, "band_gap_eV": 0.0, "states_at_fermi_level_per_eV_per_atom": 0.28, "unenhanced_sommerfeld_coefficient_mJ_per_K2_per_mol_of_atoms": 0.66, "density_g_per_cm3": 5.51, "volume_Å3_per_atom": 23.25, "magnetic_order": "antiferromagnetic", "kind_of_order_is_decided_in_this_method": true, "net_moment_μB_per_formula_unit": 0.0, "dimensions_of_bonding": 3, "is_polar": false, "nearest_neighbours_Å": {"C–C": 1.31, "Ce–C": 2.34, "Ce–Br": 2.94}, "neighbours": {"Ce1": "7 C (1 at 2.34 and 6 at 2.65 to 3.19 Å) and 2 Br at 3.08 and 3.33 Å [1 more C at 3.71 Å]", "Ce2": "3 C (1 at 2.35, 1 at 2.60 and 1 at 2.67 Å) and 4 Br at 2.94 to 3.30 Å", "Ce3": "5 C at 2.49 to 2.72 Å and 3 Br (1 at 3.06, 1 at 3.12 and 1 at 3.19 Å)", "Ce4": "5 C at 2.40 to 2.70 Å and 3 Br (1 at 3.09, 1 at 3.22 and 1 at 3.36 Å)", "C1": "1 C at 1.31 Å and 4 Ce at 2.49 to 2.79 Å", "C2 and C4": "1 C at 1.34 to 1.38 Å and 5 Ce at 2.34 to 2.97 Å", "C3": "1 C at 1.38 Å and 5 Ce (1 at 2.35 and 4 at 2.65 to 2.72 Å)", "Br1": "3 Ce (1 at 2.94, 1 at 3.06 and 1 at 3.19 Å)", "Br2": "5 Ce at 3.09 to 3.36 Å", "Br3": "4 Ce at 3.08 to 3.33 Å"}, "shortest_distances_of_other_pairs_Å": {"Ce–Ce": 3.51}, "lowest_mixture_of_other_formulas": [{"formula": "Ce3C2Br3", "space_group": "C222_1", "share_of_atoms": 0.485, "formation_energy_eV_per_atom": -1.455, "structure_is_from": "the Materials Project"}, {"formula": "Ce2C2Br", "space_group": "C2/c", "share_of_atoms": 0.455, "formation_energy_eV_per_atom": -1.017, "structure_is_by_analogy": true}, {"formula": "C", "share_of_atoms": 0.061}], "energy_above_that_mixture_meV_per_atom": 12}, "structure": {"cell": {"a": 4.198, "b": 11.093, "c": 11.292, "alpha": 102.46, "beta": 90.04, "gamma": 94.76}, "sites": [["Ce", "2i", 0.0224, 0.0234, 0.2628], ["Ce", "2i", 0.2432, 0.3649, 0.3308], ["Ce", "2i", 0.3715, 0.8233, 0.9355], ["Ce", "2i", 0.3816, 0.8282, 0.4822], ["C", "2i", 0.1275, 0.0363, 0.0219], ["C", "2i", 0.1328, 0.0381, 0.4996], ["C", "2i", 0.2383, 0.7624, 0.6929], ["C", "2i", 0.4959, 0.1539, 0.2866], ["Br", "2i", 0.1966, 0.3885, 0.0775], ["Br", "2i", 0.1953, 0.4026, 0.6095], ["Br", "2i", 0.4274, 0.7993, 0.2043]], "relaxed_in": "r²SCAN", "before_relaxation": {"source": "a calculated one from the Materials Project", "space_group": "P-1", "cell": {"a": 4.153, "b": 10.977, "c": 11.094, "alpha": 102.84, "beta": 90.29, "gamma": 94.46}, "sites": [["Ce", "2i", 0.0144, 0.0214, 0.2599], ["Ce", "2i", 0.2424, 0.3617, 0.3306], ["Ce", "2i", 0.3744, 0.8275, 0.9389], ["Ce", "2i", 0.3798, 0.833, 0.4823], ["C", "2i", 0.1345, 0.0388, 0.0164], ["C", "2i", 0.1363, 0.0409, 0.5048], ["C", "2i", 0.2387, 0.7616, 0.6946], ["C", "2i", 0.492, 0.1523, 0.2855], ["Br", "2i", 0.1935, 0.3883, 0.0772], ["Br", "2i", 0.1999, 0.403, 0.6106], ["Br", "2i", 0.4142, 0.7956, 0.2041]]}}, "notes_on_the_results": {"notes": ["Through its 3 to 7 C and 2 to 4 Br, each Ce shares faces with 2 to 4 Ce, edges with 8 to 10 Ce, and corners with 0 to 3 Ce.", "The formation energy is relative to fcc Ce, graphite and solid Br₂.", "Any gap is under 0.05 eV, as the valence and conduction bands touch or nearly do."]}, "run_times": {"relaxation_and_ground_state": ["The learned potential PET-MAD, first guess at the structure, which DFT may not use (22 atoms): 13 s on 4 vCPUs (AMD EPYC).", "r²SCAN single point, 49 runs: from 2.0 min (22 atoms, 96 k-points, light settings) to 1.7 h (44 atoms, 60 k-points, spin-polarised, light settings) on 16 vCPUs (AMD EPYC), summing to 21 h.", "r²SCAN single point, 11 runs (spin-polarised): from 21 min (44 atoms, 60 k-points, light settings) to 83 min (22 atoms, 192 k-points) on 32 vCPUs (AMD EPYC), summing to 8.8 h.", "r²SCAN relaxation, with its SCF unconverged, 9 runs (spin-polarised): from 6.0 min (22 atoms, 90 k-points) to 45 min (22 atoms, 192 k-points) on 16 vCPUs (AMD EPYC), summing to 3.1 h.", "r²SCAN relaxation, 8 runs (spin-polarised): from 58 min (22 atoms, 81 k-points, 7 steps) to 2.6 h (44 atoms, 45 k-points, 8 steps) on 32 vCPUs (AMD EPYC), summing to 12 h.", "r²SCAN relaxation (22 atoms, 81 k-points, 10 steps): 6.6 min on 16 vCPUs (AMD EPYC).", "r²SCAN single point, with its SCF unconverged, 15 runs (spin-polarised): from 6.3 min (22 atoms, 96 k-points, light settings) to 56 min (44 atoms, 48 k-points, light settings) on 16 vCPUs (AMD EPYC), summing to 5.9 h.", "r²SCAN relaxation, unfinished (22 atoms, 192 k-points, spin-polarised): 5.0 h on 32 vCPUs (Intel Xeon).", "r²SCAN single point with band energies (44 atoms, 96 k-points, bands at 154 k-points, spin-polarised): 13 min on 16 vCPUs (Intel Xeon).", "Together these used 1295 vCPU-hours."]}}